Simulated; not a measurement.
{"formula": "MgTi4GaC2", "space_group": "P-6m2", "property": "optical response and colour of a metal", "method": {"name": "r²SCAN", "program": "dft", "known_error": "In our tests on 21 metals, its reflectance near 633 nm missed the measured one by 4 percentage points in the median, but by 19 to 28 in copper, TiN and AuAl₂, and in an earlier test by 38 in VN."}, "notes": ["The spectrum is that of independent particles, without local fields or spin–orbit coupling. The free electrons' damping isn't calculated, but taken as 0.1 eV. The transitions between bands are smeared by 0.1 eV, and their lifetimes, which would smooth peaks and dips, are left out.", "A reflectance is a flat surface's at normal incidence, and the colour is that of its mirror reflection in daylight. They and ε are means over polarisations. The film is free-standing and has that mean ε, and the sunlight is AM1.5G. The sphere is far smaller than the wavelength, and a value for a range is a mean over photon energy. The dip is the lowest clear local minimum from 390 to 750 nm, and its place is only rough.", "The lowest plasmon is taken as the first energy at which ε₁ rises through zero with an ε₂ under 2, or under 5 if that zero is sharp. The strongest peak of energy loss can lie far higher. Over 8 eV ε₁ often grazes zero, so the plasmon can be many eV wide, and another zero could have counted. Its energy hasn't been tested against measurement."], "values": {"unscreened_plasma_energy_of_free_electrons_eV": 3.73, "least_unscreened_plasma_energy_over_polarisations_eV": 1.73, "polarisation_of_plasmon_and_onset": "across c", "lowest_plasmon_eV": 13.43, "interband_onset_eV": null, "reflectance_percent": {"450 nm": 41, "550 nm": 45, "633 nm": 46, "650 nm": 46}, "permittivity_at_633_nm": {"ε1": 3.8, "ε2": 16}, "dip_in_reflectance": {"wavelength_nm": 430, "reflectance_percent": 39}, "interband_ε2": {"0.5 eV": 37, "0.75 eV": 37, "1 eV": 27, "1.25 eV": 20, "1.5 eV": 17, "2 eV": 16, "3 eV": 12, "5 eV": 9.4}, "colour_CIELAB": {"L*": 73, "a*": -2, "b*": 4, "C*": 5}, "sunlight_absorbed_by_an_opaque_piece_percent": 48, "daylight_through_a_10_nm_film_percent": 29, "width_of_hyperbolic_range_eV": 0.0, "absorption_of_a_small_sphere_in_water_um2_per_um3": {"400 to 700 nm": 15, "700 to 1350 nm": 6.7}, "mean_interband_ε2_from_800_to_2500_nm": 27}, "structure": {"cell": {"a": 3.078, "c": 14.167}, "sites": [["Mg", "1a", 0, 0, 0], ["Ti", "2g", 0, 0, 0.3447], ["Ti", "2h", "1/3", "2/3", 0.1846], ["Ga", "1d", "1/3", "2/3", 0.5], ["C", "2i", "2/3", "1/3", 0.264]], "relaxed_in": "r²SCAN", "starting_structure": "a calculated one from the Open Quantum Materials Database"}, "ground_state": {"method": "r²SCAN", "program": "dft", "energy_above_hull_meV_per_atom": 45, "magnetic_order": "none"}, "notes_on_the_results": {"notes": ["The free electrons' plasma energy is 3.73 eV (4.4 across c and 1.7 along c). The plasmon is given for light polarised across c, where the crystal conducts best. That polarisation's ε₁ first rises through zero at 1.72 eV, but with an ε₂ of 11 that is too damped to count as a plasmon. The lowest zero that is sharp, or has little loss, is the plasmon at 13.43 eV.", "Up to 8 eV, the mean ε₂ of the transitions between bands has local peaks of 15 at 4.4 eV and 13 at 5.5 eV. For light polarised across c, the ε₂ of the transitions between bands is already over 1 at 0.3 eV, the lowest energy that is looked at, so no onset is given. A clear window, in which it stays under 1 just above the plasmon, is looked for only where the plasmon lies under 5 eV.", "At 633 nm, by axis, ε is 4.3 + 13i across c and 2.7 + 22i along c. Depending on the polarisation, it reflects 42% across c and 53% along c, a contrast of 11 points.", "Between 0.5 and 5 eV, a small sphere of it in water absorbs with its most prominent peak at 3.76 eV, where its cross-section for each volume is 32 μm² per μm³ and ε is 0.63 + 11i for the polarisation that absorbs most. By 5 eV that cross-section has risen further, to 54. The sphere's plasmon needs ε₁ near −3.5 and a small ε₂.", "From 0.3 eV, the lowest energy that is looked at, to 1.72 eV, ε₁ is negative for one polarisation and positive for another, and that is the widest of several such stretches. But to count as hyperbolic it has to be larger in size than ε₂ in both, and no such range is 0.05 eV wide. Within that stretch it comes nearest at 1.08 eV, where ε is −14 + 26i across c and 9.7 + 19i along c."]}, "run_times": {"this_property": ["r²SCAN single point with independent-particle optics (8 atoms, 588 k-points, 98 bands, k·p interpolation between the k-points): 62 s on 4 vCPUs (Intel Xeon)."]}}